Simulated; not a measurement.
{"formula": "SrCaCdF6", "space_group": "P-31c", "property": "relaxed structure and formation energy", "method": {"name": "r²SCAN", "program": "dft", "known_error": "On oxides and halides in our tests, it missed measured formation enthalpies by 0.07 eV per atom and volumes by 1% on average. Its competing phases and elements may have used any of our builds. Put on one zero, their energies agreed within 0.13 meV per atom in nine of ten, but about one magnetic run in fifty ended in another state."}, "notes": ["A learned potential took the relaxation's first steps, and DFT finished it. No distortion of lower symmetry was looked for, except any that an order of spins or orbitals brings, so the crystal may be unstable against one.", "The hull is built from a list of measured and predicted phases of these elements, in the same method. Most of those were relaxed by a learned potential and then loosely by DFT, which in a few left the potential's cell as it was.", "The formation energy is relative to fcc Sr (ferromagnetic in r²SCAN, unlike the real metal; the moments lower that metal by about 8 meV per Sr atom), fcc Ca, hcp Cd and F₂ molecules.", "Our list of phases has no other structure of this formula, so none was compared.", "The gap of a halide in r²SCAN is typically 25 to 35% too narrow, by our tests."], "structure": {"cell": {"a": 5.878, "c": 10.068}, "sites": [["Sr", "2b", 0, 0, 0], ["Ca", "2c", "1/3", "2/3", 0.25], ["Cd", "2d", "2/3", "1/3", 0.25], ["F", "12i", 0.0023, 0.3451, 0.6359]], "relaxed_in": "r²SCAN", "before_relaxation": {"source": "a calculated one from the Alexandria database", "space_group": "P-31c", "cell": {"a": 5.943, "c": 10.239}, "sites": [["Sr", "2b", 0, 0, 0], ["Ca", "2c", "1/3", "2/3", 0.25], ["Cd", "2d", "2/3", "1/3", 0.25], ["F", "12i", 0.0009, 0.3435, 0.6358]]}}, "values": {"formation_energy_eV_per_atom": -3.562, "energy_above_hull_meV_per_atom": 99, "cohesive_energy_eV_per_atom": 4.7, "band_gap_eV": 5.78, "gap_is_direct": true, "least_direct_gap_eV": 5.78, "density_g_per_cm3": 3.9, "volume_Å3_per_atom": 16.74, "magnetic_order": "none", "dimensions_of_bonding": 3, "is_polar": false, "nearest_neighbours_Å": {"Cd–F": 2.24, "Ca–F": 2.25, "Sr–F": 2.44}, "neighbours": {"Sr": "6 F at 2.44 Å [SrF₆ octahedron]", "Ca": "6 F at 2.25 Å [CaF₆ octahedron, angles 81 to 96°]", "Cd": "6 F at 2.24 Å [CdF₆ octahedron, angles 82 to 96°]", "F": "1 Cd at 2.24 Å, 1 Ca at 2.25 Å and 1 Sr at 2.44 Å"}, "shortest_distances_of_other_pairs_Å": {"Ca–Cd": 3.39}, "lowest_mixture_of_other_formulas": [{"formula": "CaF2", "space_group": "Fm-3m", "share_of_atoms": 0.333, "formation_energy_eV_per_atom": -4.245, "structure_is_from": "the Materials Project"}, {"formula": "CdF2", "space_group": "Fm-3m", "share_of_atoms": 0.333, "formation_energy_eV_per_atom": -2.495, "structure_is_from": "the Materials Project"}, {"formula": "SrF2", "space_group": "Fm-3m", "share_of_atoms": 0.333, "formation_energy_eV_per_atom": -4.24, "structure_is_from": "the Materials Project"}], "energy_above_that_mixture_meV_per_atom": 99}, "notes_on_the_results": {"notes": ["Through its 6 F, Sr shares corners with 6 Ca and 6 Cd. Through its 6 F, Ca shares edges with 3 Cd, and corners with 6 Sr. Through its 6 F, Cd shares edges with 3 Ca, and corners with 6 Sr.", "No moments survive from a start with parallel spins.", "The band gap is direct, at Γ."]}, "run_times": {"relaxation_and_ground_state": ["The learned potential PET-MAD, first guess at the structure, which DFT may not use (18 atoms): 11 s on 4 vCPUs (AMD EPYC).", "r²SCAN single point, 2 runs (18 atoms): 27 s (48 k-points, spin-polarised) and 28 s (196 k-points) on 4 vCPUs (Intel Xeon).", "r²SCAN relaxation (18 atoms, 48 k-points, 5 steps): 27 s on 4 vCPUs (Intel Xeon).", "r²SCAN single point with band energies (18 atoms, 48 k-points, bands at 38 k-points): 12 s on 16 vCPUs (Intel Xeon).", "r²SCAN single point with band energies, 2 runs (18 atoms, 48 k-points): 20 s (bands at 12 k-points) and 39 s (bands at 33 k-points) on 4 vCPUs (Intel Xeon).", "Together these used 13 vCPU-minutes."]}}